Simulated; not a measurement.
{"property": "binding of a point defect to a dislocation", "host": "SiC", "host_structure": "4H", "dislocation": "basal 90° Shockley partial", "burgers_vector": "1/3⟨1-100⟩, 1.78 Å long", "line": "⟨11-20⟩", "glide_plane": "(0001)", "core": "Si core", "form": "glide set, with the double-period reconstruction", "defect": "Si in place of C", "series": ["Substitutes for C, and its vacancy, at the basal 90° Shockley partial (Si core; double period) in 4H-SiC, by defect", "Si in place of C at the dislocations of 4H-SiC, by dislocation"], "definition": "The defect's energy in the perfect crystal less that at its best place found at the core, each over the same cell without it, so that a positive value means attraction. The defect is defined by the atoms added and removed, and may take any shape. The main value has the Fermi level at the middle of each method's own gap, and on each side the charge that HSE06 makes stable there, among those found. The cores' own bands keep their filling.", "cell": "A periodic cell of 896 atoms, 12.3 Å long along the line, has two straight dislocations of opposite sign, joined by a ribbon of single Shockley stacking fault. Each lies 19 Å from the nearest other, and the cell was strained to cancel its mean stress, except along the line. The two cores are chemically unlike. One dislocation takes the defect.", "method": "Plane-wave PAW DFT in our DFT code, at 0 K, with no vibrations or spin–orbit coupling. Every run has a cutoff of 330 eV (the middle of its fade, and below the program's default for many elements) and Gaussian smearing of 0.01 eV. r²SCAN relaxed the structures, at its own lattice. The values in HSE06 and a dielectric-dependent r²SCAN hybrid (15.1% exact exchange, which is 1/ε∞ in r²SCAN) are single points on those. Each supercell's energy follows our DFT code's search for lower electronic states, magnetic ones included. The reference is a perfect supercell of 896 atoms with the same length along the line. Forces are under 0.02 eV/Å, at the k-point (¼, ¼, ¼). Charged cells have Kumagai and Oba's correction, with r²SCAN's static permittivity (a mean of 10.0), and the two cells are aligned by the potential at the atoms farthest from the cores. A charge counts only where our own test finds its carriers bound to the defect, and not spread through the cell or along a core. A carrier that only a hybrid's own relaxation would trap is missed.", "search": "At the core the learned potential PET-MAD made 64 relaxations, from unlike sites and from random leaps. At each charge of the main search another learned potential relaxed 44 starts. DFT relaxed 23 structures: the lowest of those and some sites picked for their strain or bonding, and at other charges its own lowest and some with a bond opened. The perfect crystal was searched likewise, with 10 in DFT.", "known_errors": "This kind of calculation missed its small check against measurements. In Si, r²SCAN binds neutral O 44% and neutral B 90% more strongly than measured, and neutral Au 53% more weakly, though measurements average over sites. A weaker check of sites, mostly against images of nitride alloys, passed with 9 of 10: in eight cases in GaN, AlN and diamond (four from one experiment) r²SCAN puts the solute on the observed side of the core, as its size alone would, and in GaN it picks the dislocation that gathers more Al, but not the one that gathers more Mg. Binding energies in other hosts, and the charge levels, are unchecked. In 15 repeats, a cell with 1.8 times the atoms changed r²SCAN's binding by 0.025 eV (3%) on average, and by up to 0.08 eV (20%) for a charged dopant in GaAs. In 5, a longer line changed it by 0.016 eV (1%) on average. In 29 random cases, two searches from different seeds, one twice as wide and neither with exchanges of atoms, gave main values within 0.05 eV in 25. For a vacancy and an interstitial in SiC they differed by 0.6 and 0.7 eV (19 and 66%). In 6 cases the energy at some charge differed by over 0.1 eV, so the other charges and the levels are less sure. On 67 bindings in 14 semiconductors, r²SCAN in VASP differed by 0.024 eV (2%) on average, and at most by 0.18 eV (43%), for Cu in InP. That leaves out five in which VASP ended in another spin state, and those in which it gave no value. In 58 tests of r²SCAN, PBEsol and RPBE on small cells, these settings gave forces within 0.5% of those at 600 eV with the default cores.", "charge": {"at_the_core": 0, "in_the_perfect_crystal": 0}, "binding_energy_eV": {"r²SCAN": 2.36, "HSE06": 2.36, "dielectric-dependent r²SCAN hybrid": 2.42}, "agreement": "All find attraction. They span 0.06 eV, or 3% of their mean size.", "by_charge": {"+2": {"r²SCAN at the core": "4 Si at 2.19–2.26 Å, 0.0 μB, but not stable while the clean core is neutral, so the core itself may hold these carriers", "r²SCAN in the perfect crystal": "leaves holes in a band"}, "+1": {"r²SCAN at the core": "5 Si at 2.19–2.53 Å, 1.0 μB", "r²SCAN in the perfect crystal": "4 Si at 2.16–2.21 Å, 1.0 μB", "binding_eV": {"r²SCAN": 2.74, "HSE06": 2.72}}, "0": {"r²SCAN at the core": "4 Si at 2.19–2.26 Å, 0.0 μB", "r²SCAN in the perfect crystal": "4 Si at 2.15 Å, 0.0 μB", "binding_eV": {"r²SCAN": 2.36, "HSE06": 2.36}}, "−1": {"r²SCAN at the core": "5 Si at 2.18–2.65 Å, 1.0 μB, but not stable while the clean core is neutral, so the core itself may hold these carriers", "r²SCAN in the perfect crystal": "not calculated"}, "−2": {"r²SCAN at the core": "5 Si at 2.17–2.70 Å, 0.0 μB, but not stable while the clean core is neutral, so the core itself may hold these carriers", "r²SCAN in the perfect crystal": "leaves electrons in a band"}}, "charge_levels": {"about": "Transitions between the charges that count, in eV above the perfect crystal's valence edge, so with no shallow, hydrogen-like ones. HSE06 has only the charges that r²SCAN makes stable in or near its gap, at the core or in the crystal. The core's are given only within the window in which the clean core stays neutral, as judged by the clean array's bands and by opening a bond to trap two carriers.", "r²SCAN": {"crystal's_gap": 2.61, "in_the_perfect_crystal": {"+1/0": 0.07}, "window": [0.48, 2.4], "at_the_core": "none found", "binding_eV_with_the_Fermi_level_at_the_window's_ends": [2.36, 2.36]}, "HSE06": {"crystal's_gap": 3.14, "in_the_perfect_crystal": {"+1/0": 0.29}, "window": [0.6, 2.91], "at_the_core": {"+1/0": 0.64}, "binding_eV_with_the_Fermi_level_at_the_window's_ends": [2.4, 2.36]}}, "by_place": {"about": "r²SCAN's binding at each unlike place that it relaxed, with the charge 0 there and in the perfect crystal. The crystal has hexagonal and cubic sites, and the reference is the lower, so a place of the other sort includes their difference.", "columns": ["x from the core's middle (Å)", "y", "the clean site's volume (% over the crystal's)", "nearest atoms", "binding (eV)"], "rows": [[1.8, -2.4, 13.0, "4 Si at 2.19–2.26 Å", 2.36], [-1.0, -2.5, 8.6, "4 Si at 2.16–2.24 Å", 1.85], [0.1, 0.0, 2.7, "5 Si at 2.19–2.48 Å", 1.04], [0.0, 0.0, 0.3, "5 Si at 2.19–2.48 Å", 0.85], [-5.3, -10.3, 0.0, "4 Si at 2.15–2.16 Å", 0.24, "between the dislocations"], [2.6, 2.4, -4.5, "4 Si at 2.12–2.14 Å", -0.8]]}, "structures_in_r²SCAN": {"about": "Of the main states. Atoms are given in Å from the guest, with z along the line, and at the core y normal to (0001). The crystal's nearest neighbours are 1.89 Å apart. A Löwdin charge depends on its basis, and suits only a comparison of the two places.", "clean_core": {"period_ang": 6.16, "in_6.16_ang_of_line": {"rings_of_3_4_5_or_7_atoms": {"5": 4, "7": 8}, "atoms_without_their_four_usual_neighbours": {"Si bonded to 3 C and 1 Si": 4}}, "shortest_and_longest_bonds_ang": {"Si–C": [1.83, 2.04], "Si–Si": [2.33, 2.33]}, "least_and_greatest_bond_angle_deg": [94, 134]}, "at_the_core": {"ang_from_the_core's_middle": 3.0, "side": "away from the extra half-plane (stretched)", "clean_site's_Voronoi_volume_percent_over_the_crystal's": 13.0, "clean_site's_neighbours": {"Si": 4}, "electron's_potential_energy_at_the_clean_site_over_the_far_atoms'_eV": -0.56, "nearest_atoms": "4 Si at 2.19–2.26 Å", "ang_off_its_site": 0.11, "host_atoms_that_moved_over_0.3_bonds": 0, "Lowdin_charge_e": -0.25, "moment_added_to_the_cell_muB": 0.0, "atoms": ["Si 0.00 0.00 0.00", "Si 1.26 0.51 1.72", "Si 1.30 0.52 -1.71", "Si -2.17 0.58 0.09", "Si 0.07 -2.26 0.01", "C 0.21 -0.21 -3.12", "Si 0.73 3.06 -0.11", "C 0.21 -0.21 3.16", "C -2.78 -0.13 -1.54", "C 1.45 2.39 1.53", "C -2.79 -0.13 1.69", "C -1.77 -2.76 0.03", "C 1.61 2.37 -1.63", "C 1.02 -2.80 -1.54", "C 1.02 -2.79 1.56", "C 3.00 -0.25 -1.55", "C 2.98 -0.24 1.58"]}, "in_the_perfect_crystal": {"nearest_atoms": "4 Si at 2.15 Å", "ang_off_its_site": 0.02, "host_atoms_that_moved_over_0.3_bonds": 0, "Lowdin_charge_e": -0.21, "moment_added_to_the_cell_muB": 0.0, "relaxation_volume_from_the_cell's_pressure_ang3": 15.7, "atoms": ["Si 0.00 0.00 0.00", "Si -1.02 0.74 1.74", "Si -1.02 0.74 -1.74", "Si 0.00 -2.15 0.00", "Si 2.02 0.74 0.00", "C 0.91 -2.56 1.58", "C 0.91 -2.56 -1.58", "C 0.00 0.02 -3.15", "C 0.00 0.02 3.15", "C -1.83 -2.56 0.00", "Si 0.00 3.16 0.00", "C 2.74 0.02 -1.58", "C 2.74 0.02 1.58", "C -2.74 0.02 -1.58", "C -2.74 0.02 1.58", "C 1.82 2.61 0.00", "C -0.92 2.61 1.58", "C -0.92 2.61 -1.58"]}}, "run_times": ["r²SCAN relaxation of the host alone in the dipole's cell, with a search for lower electronic states, in our DFT code (896 atoms): 516 s on 32 vCPUs (AMD EPYC).", "a search of a defect's sites and shapes, with the learned potential PET-MAD, 2 runs (896 atoms): 340 to 353 s each on 16 vCPUs (AMD EPYC).", "r²SCAN relaxation of the defect in the dipole's cell, with a search for lower electronic states, in our DFT code, 23 runs (896 atoms): 31 to 97 s each on one H100.", "relaxations with a learned potential, and not DFT, 9 runs (896 atoms): 8 to 18 s each on one shared H100.", "r²SCAN relaxation of the host after the guest has left, in the dipole's cell, with a search for lower electronic states, in our DFT code, 3 runs (896 atoms): 34 to 35 s each on one H100.", "HSE06 single point of the defect in the dipole's cell, with a search for lower electronic states, in our DFT code, 3 runs (896 atoms): 60 to 354 s each on one H100.", "HSE06 single point of the host alone in the dipole's cell, with a search for lower electronic states, in our DFT code (896 atoms): 58 s on one H200.", "r²SCAN relaxation of carriers that the clean core traps, in the dipole's cell, with a search for lower electronic states, in our DFT code, 2 runs (896 atoms): 600 to 648 s each on 32 vCPUs (AMD EPYC).", "HSE06 single point of carriers that the clean core traps, in the dipole's cell, with a search for lower electronic states, in our DFT code (896 atoms): 62 s on one H200.", "dielectric-dependent r²SCAN hybrid single point of the defect in the dipole's cell, with a search for lower electronic states, in our DFT code (896 atoms): 88 s on one H100.", "dielectric-dependent r²SCAN hybrid single point of the host alone in the dipole's cell, with a search for lower electronic states, in our DFT code (896 atoms): 86 s on one H100.", "r²SCAN relaxation of the host alone in the perfect supercell, with a search for lower electronic states, in our DFT code (896 atoms): 455 s on 32 vCPUs (AMD EPYC).", "r²SCAN relaxation of the defect in the perfect supercell, with a search for lower electronic states, in our DFT code, 10 runs (896 atoms): 30 to 214 s each on one H100.", "HSE06 single point of the defect in the perfect supercell, with a search for lower electronic states, in our DFT code, 2 runs (896 atoms): 68 to 79 s each on one H100.", "HSE06 single point of the host alone in the perfect supercell, with a search for lower electronic states, in our DFT code (896 atoms): 61 s on one H200.", "dielectric-dependent r²SCAN hybrid single point of the defect in the perfect supercell, with a search for lower electronic states, in our DFT code (896 atoms): 86 s on one H100.", "dielectric-dependent r²SCAN hybrid single point of the host alone in the perfect supercell, with a search for lower electronic states, in our DFT code (896 atoms): 88 s on one H100."]}